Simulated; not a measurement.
{"formula": "MgAlCrO4", "space_group": "Imma", "property": "effective masses", "method": {"name": "r²SCAN+U without spin–orbit coupling or phonons, as the bare bands' conductivity masses, averaged over each edge's carriers at 300 K", "program": "The DFT code and BoltzTraP2 26.3.1"}, "notes": ["A carrier's mass is the harmonic mean over directions.", "The distance to the next band is the least at one k-point, among the states within 0.1 eV of the edge.", "The moments are held in their order, which a real crystal may have lost at 300 K. Another order, even of nearly the same energy, can halve or double a heavy mass.", "Values are capped at 50 mₑ. A heavier mass is only rough, and the interpolation's noise can make it far too light.", "These masses can depend strongly on the U, and with the same U two codes differed by a quarter in one of our tests. Real carriers in such a crystal may hop as small polarons, which are left out.", "The remaining notes are on the crystal's structure and ground state.", "In our tests on oxides, the gap in r²SCAN with a U missed measured ones by 0.5 eV on average, and was about as often too wide as too narrow.", "r²SCAN+U can choose the wrong magnetic order, or give one to a crystal that really has none."], "caution": "Some of these results are doubtful; see the notes after them.", "values": {"electron_mass_mₑ": 1.6, "electron_masses_by_direction_mₑ": {"along b": 1.1, "along c": 2.1, "along a": 2.1}, "electron_density_of_states_mass_mₑ": 1.9, "effective_density_of_conduction_states_at_300_K_per_cm3": 6.4e+19, "distance_to_the_next_conduction_band_of_its_spin_eV": 0.0, "hole_mass_mₑ": 3.5, "hole_masses_by_direction_mₑ": {"along b": 1.8, "along a": 3.2, "along c": "over 50"}, "hole_density_of_states_mass_mₑ": 7.3, "effective_density_of_valence_states_at_300_K_per_cm3": 4.9e+20, "distance_to_the_next_valence_band_of_its_spin_eV": 0.0}, "structure": {"cell": {"a": 5.765, "b": 5.825, "c": 8.265}, "sites": [["Mg", "4e", 0, 0.25, 0.6254], ["Al", "4c", 0.25, 0.25, 0.25], ["Cr", "4a", 0, 0, 0], ["O", "8h", 0, 0.0296, 0.2412], ["O", "8i", 0.2331, 0.25, 0.0198]], "relaxed_in": "r²SCAN+U (U = 1 eV on Cr)", "starting_structure": "a calculated one, made by putting other elements into a structure from the Materials Project or the Crystallography Open Database and relaxing it with the learned potential PET-OMat"}, "ground_state": {"method": "r²SCAN+U", "program": "dft", "energy_above_hull_meV_per_atom": 2, "magnetic_order": "antiferromagnetic"}, "notes_on_the_results": {"notes": ["Holes: 1.82 mₑ along b, 3.24 along a and 100 along c, with a harmonic mean of 3.45. Their density-of-states mass, with all bands and valleys, is 7.26 mₑ. Two bands of one spin meet at the edge.", "The magnetic cell is twice as large as the crystal's primitive cell. That folds the bands, so the next band can be the same one, brought from another wavevector."], "on_the_method": {"known_error": "We have no test on magnets or on bands as narrow as its holes', whose masses depend strongly on the functional and the U, and whose real carriers often hop as small polarons."}}, "run_times": {"this_property": ["r²SCAN+U single point with band energies, 5 runs (28 atoms, 150 k-points, spin-polarised): from 16 s (bands at 45 k-points) to 53 s (bands at 320 k-points) on 16 vCPUs (AMD EPYC), summing to 3.1 min.", "BoltzTraP2, band interpolation and Boltzmann transport (28 atoms, 20 bands, 459 irreducible k-points): 8 s on 4 vCPUs (AMD EPYC).", "Together these used 50 vCPU-minutes."]}}